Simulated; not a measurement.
{"formula": "LiPbP", "space_group": "R-3m", "property": "relaxed structure and formation energy", "method": {"name": "r²SCAN+rVV10", "program": "dft", "known_error": "On layered crystals in our tests, it missed measured formation enthalpies by 0.08 eV per atom and volumes by 1.9% on average. Its competing phases and elements may have used any of our builds. Put on one zero, their energies agreed within 0.13 meV per atom in nine of ten, but about one magnetic run in fifty ended in another state."}, "notes": ["A learned potential took the relaxation's first steps, and DFT finished it. No distortion of lower symmetry was looked for, except any that an order of spins or orbitals brings, so the crystal may be unstable against one.", "The values with spin–orbit coupling rest on a further run, with no atom moved. All the others leave it out. In our tests on four compounds of Pb, formation energies lay 0.12 eV per atom below measured enthalpies on average without the coupling, and 0.03 below with it.", "The hull is built from a list of measured and predicted phases of these elements, in the same method. Most of those were relaxed by a learned potential and then loosely by DFT, which in a few left the potential's cell as it was.", "Without spin–orbit coupling, which lowers free atoms of Tl, Pb, Bi and Po, the cohesive energy is too high.", "The formation energy is relative to bcc Li, fcc Pb and black P (measured enthalpies usually start from red P or else from white P, which lies higher).", "Our list of phases has no other structure of this formula, so none was compared.", "Without spin–orbit coupling, the gap in r²SCAN+rVV10 of a compound of Pb, Bi or Po can be far wider than the real one, as it is in PbTe and Bi₂Te₃."], "caution": "Some of these results are doubtful; see the notes after them.", "values": {"formation_energy_eV_per_atom": -0.409, "energy_above_hull_meV_per_atom": 0, "cohesive_energy_eV_per_atom": 3.17, "band_gap_eV": 0.26, "gap_is_direct": false, "least_direct_gap_eV": 0.37, "density_g_per_cm3": 5.98, "volume_Å3_per_atom": 22.71, "magnetic_order": "none", "formation_energy_with_spin_orbit_eV_per_atom": -0.371, "band_gap_with_spin_orbit_eV": 0.17, "least_direct_gap_with_spin_orbit_eV": 0.17, "dimensions_of_bonding": 2, "is_polar": false, "nearest_neighbours_Å": {"Li–P": 2.56, "Pb–P": 2.79}, "neighbours": {"Li": "4 P (3 at 2.56 and 1 at 2.57 Å), 3 Li at 2.89 Å and 3 Pb at 3.36 Å [LiP₄ tetrahedron]", "Pb": "3 P at 2.79 Å and 3 Li at 3.36 Å", "P": "4 Li (3 at 2.56 and 1 at 2.57 Å) and 3 Pb at 2.79 Å"}, "shortest_distances_of_other_pairs_Å": {"Pb–Pb": 3.71}, "lowest_mixture_of_other_formulas": [{"formula": "LiP", "space_group": "P2_1/c", "share_of_atoms": 0.667, "formation_energy_eV_per_atom": -0.609, "structure_is_from": "the Materials Project"}, {"formula": "Pb", "share_of_atoms": 0.333}], "energy_above_that_mixture_meV_per_atom": -4}, "structure": {"cell": {"a": 4.13, "c": 27.668}, "sites": [["Li", "6c", 0, 0, 0.1962], ["Pb", "6c", 0, 0, 0.3847], ["P", "6c", 0, 0, 0.1034]], "relaxed_in": "r²SCAN+rVV10", "before_relaxation": {"source": "a guess, made by putting other elements into another crystal's structure, and relaxing or resizing it with learned potentials", "space_group": "R-3m", "cell": {"a": 4.12, "c": 29.414}, "sites": [["Li", "6c", 0, 0, 0.1949], ["Pb", "6c", 0, 0, 0.3918], ["P", "6c", 0, 0, 0.1078]]}}, "notes_on_the_results": {"notes": ["With a gap as narrow as this crystal's, r²SCAN+rVV10 can put the wrong valley lowest, as it does in Ge.", "Through its 4 P, Li shares edges with 3 Li and 3 Pb, and corners with 6 Li (Li–P–Li 108°) and 6 Pb. Through its 3 P, Pb shares edges with 3 Li, and corners with 6 Li and 6 Pb (Pb–P–Pb 96°).", "The strongest bonds, judged by their lengths, form layers, and the shortest contact between those is Pb–Pb at 3.71 Å.", "No moments survive from a start with parallel spins.", "The band gap is indirect, from Γ to a point near k = (0, 0.42, 0.84). The least direct gap lies at Γ. Here k is in the reciprocal axes of the conventional cell.", "Spin–orbit coupling changes the gap by at most a third, and on average narrows the direct gaps by under a third of the least one, so the bands are taken not to be inverted by it."]}, "run_times": {"relaxation_and_ground_state": ["The learned potential PET-MAD, first guess at the structure, which DFT may not use (6 atoms): 14 s on 4 vCPUs (Intel Xeon).", "r²SCAN+rVV10 single point, 4 runs (6 atoms, 100 k-points): from 3 s (light settings) to 7 s (spin-polarised) on 4 vCPUs (Intel Xeon), summing to 18 s.", "r²SCAN+rVV10 relaxation, 2 runs (6 atoms): 14 s (196 k-points, 6 steps) and 15 s (144 k-points, 8 steps) on 4 vCPUs (Intel Xeon).", "r²SCAN+rVV10 relaxation (6 atoms, 338 k-points, 6 steps): 6 s on 16 vCPUs (Intel Xeon).", "r²SCAN+rVV10 single point with band energies, 3 runs (6 atoms, 200 k-points): from 5 s (bands at 33 k-points) to 11 s (bands at 105 k-points) on 4 vCPUs (Intel Xeon), summing to 22 s.", "r²SCAN+rVV10+SOC single point with band energies (6 atoms, 100 k-points, bands at 10 k-points): 8 s on 4 vCPUs (Intel Xeon).", "r²SCAN+rVV10+SOC single point with band energies (6 atoms, 100 k-points, with a search for the band edges over many further k-points): 4 s on 16 vCPUs (Intel Xeon).", "Together these used 8.7 vCPU-minutes."]}}